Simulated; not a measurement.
{"formula": "C16H13BrO2", "space_group": "P2_1", "property": "band gap", "method": {"name": "HSE06, without phonons or spin–orbit coupling, but for the values that name the coupling", "program": "dft", "known_error": ""}, "notes": ["HSE06's band edges were sought on its k-mesh, at points where the ground state's bands lie at or near their edges, and where its own levels pointed to a narrower gap. So a place that symmetry doesn't fix is usually taken from those bands, and is only rough.", "Coordinates of k are in the reciprocal axes of the conventional cell."], "structure": {"cell": {"a": 9.611, "b": 5.378, "c": 12.982, "beta": 109}, "sites": [["C", "2a", 0.0235, 0.0201, 0.2589], ["C", "2a", 0.1042, 0.8403, 0.2349], ["C", "2a", 0.1246, 0.0264, 0.0638], ["C", "2a", 0.1567, 0.8356, 0.1413], ["C", "2a", 0.1778, 0.0195, 0.977], ["C", "2a", 0.2434, 0.6378, 0.1272], ["C", "2a", 0.2656, 0.8226, 0.9622], ["C", "2a", 0.2734, 0.6397, 0.3833], ["C", "2a", 0.2862, 1.0054, 0.7896], ["C", "2a", 0.2965, 0.6322, 0.0401], ["C", "2a", 0.2976, 0.4087, 0.4494], ["C", "2a", 0.3221, 0.8175, 0.8689], ["C", "2a", 0.3383, 0, 0.7018], ["C", "2a", 0.4129, 0.6239, 0.8557], ["C", "2a", 0.4277, 0.8065, 0.69], ["C", "2a", 0.465, 0.6183, 0.7678], ["H", "2a", 0.0137, 0.684, 0.7902], ["H", "2a", 0.0573, 0.1832, 0.0705], ["H", "2a", 0.1504, 0.1733, 0.9202], ["H", "2a", 0.216, 0.1589, 0.7949], ["H", "2a", 0.2117, 0.3937, 0.4871], ["H", "2a", 0.2706, 0.4852, 0.1847], ["H", "2a", 0.2864, 0.2456, 0.3972], ["H", "2a", 0.308, 0.1482, 0.6421], ["H", "2a", 0.364, 0.4748, 0.0345], ["H", "2a", 0.4057, 0.4109, 0.511], ["H", "2a", 0.444, 0.4736, 0.9143], ["H", "2a", 0.4665, 0.8014, 0.6205], ["H", "2a", 0.4659, -0.0344, 0.2405], ["O", "2a", 0.1398, 0.6323, 0.3019], ["O", "2a", 0.3549, 0.8154, 0.3951], ["Br", "2a", 0.0299, 0.5115, 0.6147]], "relaxed_in": "r²SCAN+rVV10", "starting_structure": "a measured one from the Crystallography Open Database"}, "values": {"band_gap_eV": 3.36, "gap_type": "indirect", "valence_top_at": "Γ", "conduction_bottom_at": "near k = (0, 0.44, 0.5)", "least_direct_gap_eV": 3.46, "least_direct_gap_at": "near k = (0.04, 0.41, −0.49)", "band_gap_with_spin_orbit_eV": 3.36}, "ground_state": {"method": "r²SCAN+rVV10", "program": "dft", "energy_above_hull_meV_per_atom": 206, "band_gap_eV": 2.73, "magnetic_order": "none"}, "notes_on_the_results": {"notes": ["Spin–orbit coupling doesn't change the gap in r²SCAN on this structure, and so is taken not to change HSE06's.", "The remaining notes are on the crystal's structure and ground state.", "Its volume ends 8% smaller than in the measured structure from which it began. The calculation leaves out thermal and zero-point expansion."]}, "run_times": {"this_property": ["HSE06 single point with band energies (64 atoms, 18 k-points, bands at 8 k-points): 35 s on 32 vCPUs (AMD EPYC).", "r²SCAN single point, 2 runs (64 atoms): 10 s (18 k-points) and 44 s (60 k-points) on 16 vCPUs.", "r²SCAN single point with band energies, 3 runs (64 atoms, 18 k-points): from 20 s (bands at 38 k-points) to 27 s (bands at 56 k-points) on 16 vCPUs (AMD EPYC), summing to 72 s.", "r²SCAN+SOC single point with band energies (64 atoms, 18 k-points, with a search for the band edges over many further k-points): 3.5 min on 16 vCPUs (AMD EPYC).", "Together these used 1.8 vCPU-hours.", "Of these, the runs added for a study of the band edges with spin–orbit coupling (methods run: r²SCAN, r²SCAN+SOC) used 89 vCPU-minutes.", "A calculation may also rest on runs that weren't added for it."]}}